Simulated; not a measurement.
{"formula": "ThFe2Al10", "space_group": "Cmcm", "property": "relaxed structure and formation energy", "method": {"name": "r²SCAN", "program": "our DFT code", "known_error": "On magnetic metals in our tests, it missed measured formation enthalpies by 0.08 eV per atom and volumes by 2% on average. Its competing phases and elements may have used one too. Put on one zero, their energies agreed within 0.13 meV per atom in nine of ten, but about one magnetic run in fifty ended in another state."}, "notes": ["A learned potential took the relaxation's first steps, and DFT finished it. No distortion of lower symmetry was looked for, except any that an order of spins or orbitals brings, so the crystal may be unstable against one.", "The values with spin–orbit coupling rest on a further run, with no atom moved and the spins started along c. All the others leave it out. In our tests on ThN and ThTe, the coupling raised the formation energy by 0.01 eV per atom in our DFT code, but by 0.06 and 0.03 in VASP.", "The hull is built from a list of measured and predicted phases of these elements, in the same method. Most of those were relaxed by a learned potential and then loosely by DFT, which in a few left the potential's cell as it was.", "In our tests the cohesive energies of 22 transition metals missed by 0.4 eV per atom on average, and a compound carries its elements' errors in proportion.", "In our tests the cohesive energies of Th to Cm missed by up to 1 eV per atom.", "The states at the Fermi level are averaged over about 0.1 eV.", "A label such as Al1 counts that element's sites, in the structure's order.", "The formation energy is relative to fcc Th, ferromagnetic bcc Fe and fcc Al.", "Our list of phases has no other structure of this formula, so none was compared.", "r²SCAN puts the magnetic metals Cr, Fe and Co too low in energy beside many of their compounds, so one that has been made can seem unstable, most of all where that element is among its competing phases. In our tests, the formation energies of CoSb, Co₂P, Zr₂Co, HfCo₂, FeGe, FeSi and Cr₃Si lay about 0.1 to 0.2 eV per atom above measured ones, but those of Pt's alloys with Cr or Fe (CrPt₃, FePt, FePt₃ and Fe₃Pt) lay about as far below.", "Thorium has no stable isotope, so this crystal is radioactive.", "r²SCAN can give a metal moments that are too large, or that the real one lacks, and can choose the wrong order."], "structure": {"cell": {"a": 8.911, "b": 10.208, "c": 8.983}, "sites": [["Th", "4c", 0, 0.125, 0.25], ["Fe", "8d", 0.25, 0.25, 0], ["Al", "8e", 0.2283, 0, 0], ["Al", "8f", 0, 0.162, 0.5996], ["Al", "8f", 0, 0.3771, 0.0506], ["Al", "8g", 0.1484, 0.6291, 0.25], ["Al", "8g", 0.2303, 0.3628, 0.25]], "relaxed_in": "r²SCAN", "before_relaxation": {"source": "a calculated one from the Materials Project", "space_group": "Cmcm", "cell": {"a": 8.88, "b": 10.18, "c": 8.957}, "sites": [["Th", "4c", 0, 0.125, 0.25], ["Fe", "8d", 0.25, 0.25, 0], ["Al", "8e", 0.2288, 0, 0], ["Al", "8f", 0, 0.1619, 0.5997], ["Al", "8f", 0, 0.3763, 0.0494], ["Al", "8g", 0.1486, 0.6299, 0.25], ["Al", "8g", 0.2293, 0.3627, 0.25]]}}, "values": {"formation_energy_eV_per_atom": -0.293, "energy_above_hull_meV_per_atom": 0, "cohesive_energy_eV_per_atom": 4.23, "band_gap_eV": 0.0, "states_at_fermi_level_per_eV_per_atom": 0.21, "unenhanced_sommerfeld_coefficient_mJ_per_K2_per_mol_of_atoms": 0.49, "density_g_per_cm3": 4.99, "volume_Å3_per_atom": 15.71, "magnetic_order": "antiferromagnetic", "kind_of_order_is_decided_in_this_method": true, "net_moment_μB_per_formula_unit": 0.0, "formation_energy_with_spin_orbit_eV_per_atom": -0.294, "band_gap_with_spin_orbit_eV": 0.0, "states_at_fermi_level_with_spin_orbit_per_eV_per_atom": 0.21, "dimensions_of_bonding": 3, "is_polar": false, "nearest_neighbours_Å": {"Fe–Al": 2.53, "Al–Al": 2.58, "Th–Al": 3.13}, "neighbours": {"Th": "16 Al at 3.13 to 3.60 Å and 4 Fe at 3.41 Å", "Fe": "10 Al at 2.53 to 2.72 Å and 2 Th at 3.41 Å [icosahedron]", "Al1": "2 Fe at 2.56 Å, 8 Al at 2.67 to 2.83 Å and 2 Th at 3.29 Å [distorted icosahedron]", "Al2": "2 Fe at 2.56 Å, 8 Al at 2.58 to 2.85 Å and 2 Th at 3.16 and 3.23 Å [distorted icosahedron]", "Al3": "8 Al at 2.58 to 3.01 Å, 2 Fe at 2.62 Å and 1 Th at 3.14 Å", "Al4": "9 Al at 2.62 to 3.01 Å, 2 Fe at 2.72 Å and 1 Th at 3.13 Å", "Al5": "2 Fe at 2.53 Å, 8 Al at 2.62 to 2.81 Å and 2 Th at 3.18 and 3.60 Å"}, "lowest_mixture_of_other_formulas": [{"formula": "Fe4Al13", "space_group": "C2/m", "share_of_atoms": 0.654, "formation_energy_eV_per_atom": -0.221, "structure_is_from": "the Materials Project"}, {"formula": "ThAl3", "space_group": "P6_3/mmc", "share_of_atoms": 0.308, "formation_energy_eV_per_atom": -0.429, "structure_is_from": "the Materials Project"}, {"formula": "Al", "share_of_atoms": 0.038}], "energy_above_that_mixture_meV_per_atom": -16}, "notes_on_the_results": {"notes": ["The relaxed crystal is itself among the listed phases, one from the Materials Project, and the Materials Project or the COD lists a sample in its space group."]}, "run_times": {"relaxation_and_ground_state": ["The learned potential PET-OMat, first guess at the structure, which DFT may not use (26 atoms): 11 s on 4 vCPUs (AMD EPYC).", "Our DFT code, r²SCAN single point, 2 runs (26 atoms, 32 k-points, spin-polarised): 32 to 36 s each on 4 vCPUs (AMD EPYC).", "Our DFT code, r²SCAN single point, 9 runs: from 9 s (26 atoms, 128 k-points, light settings) to 51 s (26 atoms, 240 k-points, spin-polarised) on 16 vCPUs (AMD EPYC), summing to 3.5 min.", "Our DFT code, r²SCAN relaxation, 5 runs (26 atoms): from 15 s (108 k-points, 5 steps) to 65 s (96 k-points, spin-polarised, 7 steps) on 16 vCPUs, summing to 3.3 min.", "Our DFT code, r²SCAN single point with band energies (26 atoms, 240 k-points, bands at 150 k-points, spin-polarised): 75 s on 16 vCPUs (AMD EPYC).", "Our DFT code, r²SCAN single point with density of states (26 atoms, 64 k-points, 512-point k-mesh for the density of states, spin-polarised): 40 s on 16 vCPUs (AMD EPYC).", "Our DFT code, r²SCAN+SOC single point with density of states (26 atoms, 64 k-points, 512-point k-mesh for the density of states): 6.7 min on 16 vCPUs (AMD EPYC).", "Together these used 4.2 vCPU-hours."]}}